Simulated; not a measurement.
{"material": "rutile TiO₂ with 1 Al for Ti and 1 F for O in 8 formula units, in the lowest arrangement found, stress-free", "wanted": "its energy against competing phases", "series": ["rutile TiO₂ with 1 Al for Ti in 8 formula units, made neutral, in the lowest arrangement found, stress-free: what makes it neutral changes", "rutile TiO₂ with n times 1 Al for Ti and 1 F for O, in the lowest arrangement found, stress-free: the share changes", "rutile TiO₂ with 1 M for Ti and 1 F for O in 8 formula units, in the lowest arrangement found, stress-free: M changes"], "method": "Plane-wave PAW DFT in VASP 6.6.1 (a patched build, r10), at 0 K and without spin, in a neutral periodic cell, Ti₇AlO₁₅F. It has a cutoff of 600 eV, mostly the GW potentials, a correction for Pulay stress, and 16 k-points, moved a quarter of a step off Γ. The learned potential PET-MAD relaxed all 5 distinct arrangements of the added and missing atoms. It then searched for distortions from 184 shaken starts, and PBEsol relaxed its lowest 4 minima and went on from the lowest. The arrangements had two searches, of which the second and longer favoured symmetric ones, and replaced the first only if PBEsol put it 3 meV per formula unit lower. Each functional relaxed the atoms and the lattice itself, and went on downhill wherever a vibration at Γ was unstable, alone or with a strain, whose stiffness was taken from the learned potential. So only distortions with this cell's period were tried. Each other phase has its own search and relaxations, in a cell and on a k-mesh of its own. The α-PbO₂-type and brookite cells had no test of their vibrations in DFT. HSE06's energies are for the r²SCAN+rVV10 structures, as PBEsol's on a fine k-mesh plus the hybrid's change from it on a coarse one.", "definitions": "A formula unit is that of the undoped host, TiO₂, with its share of any added or missing atoms. Energies have no zero-point or thermal part, and no surfaces. A cell's framework is the bonds of the cations on Ti's sites, up to 1.3 times each one's mean length. The cell counts as its phase while it keeps most of the ideal framework's bonds, gains few others, and keeps roughly its shape, so it may be tilted, distorted, or rebuilt around a dopant. Coordinations are Hoppe's effective ones.", "known_errors": ["Against measurements, where the first method is judged by marks that were set beforehand.", "The enthalpy from undoped rutile to anatase, brookite and α-PbO₂-type TiO₂, in r²SCAN+rVV10, PBEsol, the LDA and HSE06: 3 changes are off by 169%, 287%, 240% and 305% of their mean size (mark 50%); the sign is right in 0, 0, 0 and 0 of 3 (mark 100%). That misses.", "Every method here puts undoped anatase, brookite and α-PbO₂-type TiO₂ below rutile, though all three are measured to lie above it.", "In four cases, finer k-meshes moved these energies by up to 1.5 meV per formula unit (6% of that difference), and HSE06's by up to 4 meV (1% of that one).", "A doped cell is one arrangement, and not an average over them. So the arrangement, and the cell's shape, can decide the sign of a change, and of a trend with the share.", "The learned potential slightly favours polar forms. Of the first 135 cells that were searched again from another seed, two ended lower, by 1 and 4 meV per formula unit. "], "the anatase phase's energy over the rutile one's, in meV per formula unit": {"r²SCAN+rVV10": 28.5, "PBEsol": -26.0, "LDA": 1.1, "HSE06": -50.2, "methods_agree_on_the_sign": "no"}, "the α-PbO₂-type phase's energy over the rutile one's, in meV per formula unit": {"r²SCAN+rVV10": -11.3, "PBEsol": -6.0, "LDA": -14.3, "HSE06": 11.1, "methods_agree_on_the_sign": "no"}, "the brookite phase's energy over the rutile one's, in meV per formula unit": {"r²SCAN+rVV10": -8.9, "PBEsol": -29.2, "LDA": -21.7, "HSE06": -28.1, "methods_agree_on_the_sign": "yes"}, "changes": {"from": "rutile TiO₂, stress-free", "the anatase phase's energy over the rutile one's, in meV per formula unit": {"r²SCAN+rVV10": 32.8, "PBEsol": 36.8, "LDA": 35.7, "HSE06": 41.1, "methods_agree_on_the_sign": "yes"}, "the α-PbO₂-type phase's energy over the rutile one's, in meV per formula unit": {"r²SCAN+rVV10": 15.3, "PBEsol": 16.4, "LDA": 14.2, "HSE06": 17.3, "methods_agree_on_the_sign": "yes"}, "the brookite phase's energy over the rutile one's, in meV per formula unit": {"r²SCAN+rVV10": 6.8, "PBEsol": 12.1, "LDA": 9.7, "HSE06": 12.7, "methods_agree_on_the_sign": "yes"}}, "each_phase_in_r²SCAN+rVV10": {"rutile": {"space_group": "Cm", "a_b_c_A": [4.571, 4.571, 2.943], "volume_per_formula_unit_A3": 30.74, "mean_bond_A_and_coordination": {"Al": [1.902, 6.0], "Ti": [1.94, 5.7]}, "framework's_bonds": {"ideal": 48, "lost": 0, "new": 0}, "largest_shift_from_an_ideal_site_A": 0.22, "HSE06_gap_eV": 3.65}, "anatase": {"space_group": "Cm", "a_b_c_A": [3.757, 3.765, 9.49], "volume_per_formula_unit_A3": 33.55, "mean_bond_A_and_coordination": {"Ti": [1.938, 5.8], "Al": [1.883, 6.0]}, "framework's_bonds": {"ideal": 48, "lost": 0, "new": 0}, "largest_shift_from_an_ideal_site_A": 0.16, "HSE06_gap_eV": 3.7}, "α-PbO₂-type": {"space_group": "P1", "a_b_c_A": [4.514, 5.475, 4.873], "volume_per_formula_unit_A3": 30.1, "mean_bond_A_and_coordination": {"Ti": [1.932, 5.4], "Al": [1.893, 6.0]}, "framework's_bonds": {"ideal": 48, "lost": 0, "new": 0}, "largest_shift_from_an_ideal_site_A": 0.14, "HSE06_gap_eV": 4.25}, "brookite": {"space_group": "P1", "a_b_c_A": [9.125, 5.419, 5.098], "volume_per_formula_unit_A3": 31.51, "mean_bond_A_and_coordination": {"Ti": [1.935, 5.6], "Al": [1.889, 6.0]}, "framework's_bonds": {"ideal": 48, "lost": 0, "new": 0}, "largest_shift_from_an_ideal_site_A": 0.14, "HSE06_gap_eV": 4.04}}, "run_times": ["a search with the learned potential PET-MAD, 4 runs (24 atoms): 75 to 152 s each on 16 vCPUs (AMD EPYC).", "a search with the learned potential PET-MAD, 4 runs (24 atoms): 138 to 161 s each on 32 vCPUs (AMD EPYC).", "PBEsol relaxation in VASP, 16 runs (24 atoms): 73 to 398 s each on 16 vCPUs (AMD EPYC, Intel Xeon).", "PBEsol forces on displaced atoms in VASP, 12 runs (24 atoms): 767 to 1,649 s each on 16 vCPUs (AMD EPYC, Intel Xeon).", "r²SCAN+rVV10 relaxation in VASP, 4 runs (24 atoms): 230 to 1,026 s each on 16 vCPUs (AMD EPYC).", "PBEsol permittivity and Born charges by perturbation theory in VASP, 3 runs (24 atoms): 536 to 1,192 s each on 16 vCPUs (AMD EPYC).", "r²SCAN+rVV10 forces on displaced atoms in VASP, 6 runs (24 atoms): 639 to 1,121 s each on 16 vCPUs (AMD EPYC, Intel Xeon).", "r²SCAN+rVV10 relaxation under constant forces in VASP, 2 runs (24 atoms): 936 to 1,318 s each on 16 vCPUs (AMD EPYC).", "r²SCAN+rVV10 levels on a fine mesh in VASP (24 atoms): 395 s on 16 vCPUs (Intel Xeon).", "PBEsol relaxation under constant forces in VASP, 2 runs (24 atoms): 450 to 482 s each on 16 vCPUs (AMD EPYC).", "PBEsol levels on a fine mesh in VASP, 5 runs (24 atoms): 202 to 286 s each on 16 vCPUs (AMD EPYC, Intel Xeon).", "LDA relaxation in VASP, 4 runs (24 atoms): 52 to 398 s each on 16 vCPUs (AMD EPYC).", "LDA forces on displaced atoms in VASP, 8 runs (24 atoms): 93 to 648 s each on 16 vCPUs (AMD EPYC, Intel Xeon).", "LDA permittivity and Born charges by perturbation theory in VASP (24 atoms): 970 s on 16 vCPUs (AMD EPYC).", "LDA relaxation under constant forces in VASP, 2 runs (24 atoms): 222 to 236 s each on 16 vCPUs (AMD EPYC).", "LDA levels on a fine mesh in VASP (24 atoms): 178 s on 16 vCPUs (Intel Xeon).", "HSE06 single point in VASP, 4 runs (24 atoms): 399 to 1,125 s each on 32 vCPUs (AMD EPYC, Intel Xeon).", "dielectric-dependent hybrid single point in VASP (24 atoms): 534 s on 32 vCPUs (AMD EPYC)."]}